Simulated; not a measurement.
{"formula": "Sr2MgPd4Ga3", "space_group": "P-4m2", "property": "orbital make-up of the electronic states", "method": {"name": "r²SCAN, with Löwdin's projections of the states", "program": "our DFT code", "known_error": "In our tests on 61 crystals, our DFT code and VASP agreed within 0.05 eV on a centre and 1 point on a share nine times in ten, but another choice of orbitals often changes a share by 10 to 60% of itself, and typically moves a centre by 0.1 eV, or by 0.3 for an early metal's d and 0.7 for a metal's p."}, "notes": ["Our DFT code projects the states on free atoms' orbitals, made orthogonal by Löwdin's method, and our own script averages over energy, so counts and shares are approximate.", "A shell's centre is the mean energy of the middle 80% of its filled states, over all its element's atoms, and its marks are the means around their 10% and 90% points. Its count includes its share of the bonds, so a formally empty shell has one too.", "Energies are from the Fermi level, and states are counted down to −12 eV, or −17 for Ga 4s and Ga 4p. A shell may have gaps between its marks, so its centre is a mean and needn't be a level. Weight in a distant band can pull a mark far out, and the centre too.", "Densities of states are of both spins, and are converged to about 5%, except beside narrow peaks and in dips. Those at the Fermi level are averaged over about 0.1 eV, so beside a steep edge they take in its tail.", "The rest of the states lies in shells that aren't named, such as most elements' outer s, or in no orbital, as between the atoms. Most metals' empty p shells aren't projected on, so their neighbours' counts and shares take in part of that weight.", "The empty d shell of Sr is projected on for the shares, and not for the counts.", "The d shell of Sr is wide enough to take in part of the neighbours' states, so its weight at the Fermi level can be too high."], "structure": {"cell": {"a": 4.421, "c": 10.415}, "sites": [["Sr", "2g", 0, 0.5, 0.2605], ["Mg", "1a", 0, 0, 0], ["Pd", "1c", 0.5, 0.5, 0.5], ["Pd", "1d", 0, 0, 0.5], ["Pd", "2g", 0, 0.5, 0.8622], ["Ga", "1b", 0.5, 0.5, 0], ["Ga", "2g", 0, 0.5, 0.6182]], "relaxed_in": "r²SCAN", "starting_structure": "a calculated one from the Alexandria database"}, "values": {"filled_shells": {"Pd 4d": {"electrons_per_atom": 9.4, "centre_eV": -3.33, "lower_mark_eV": -4.4, "upper_mark_eV": -2.4}, "Ga 4s": {"electrons_per_atom": 1.4, "centre_eV": -6.48, "lower_mark_eV": -7.9, "upper_mark_eV": -1.6}, "Ga 4p": {"electrons_per_atom": 2.4, "centre_eV": -2.62, "lower_mark_eV": -4.7, "upper_mark_eV": -0.3}}, "states_at_the_fermi_level_per_eV_per_atom": 0.49, "mean_states_per_eV_per_atom_in_ranges_from_the_fermi_level": {"−1.5 to 0 eV": 0.37, "−0.3 to 0 eV": 0.48, "0 to 0.3 eV": 0.49, "0 to 1.5 eV": 0.48}, "shares_at_the_fermi_level_percent": {"Ga 4p": 42, "Pd 4d": 20, "Sr 4d": 18, "Ga 4s": 5, "the rest": 15}, "states_at_the_fermi_level_per_eV_per_atom_of_its_element": {"Sr 4d": 0.44, "Pd 4d": 0.25, "Ga 4s": 0.082, "Ga 4p": 0.68}}, "ground_state": {"method": "r²SCAN", "program": "our DFT code", "energy_above_hull_meV_per_atom": 14, "magnetic_order": "none"}, "notes_on_the_results": {"notes": ["Within 1.5 eV of the Fermi level the density of states, per eV and atom and averaged over about 0.1 eV, is highest (0.57) at +0.70 eV. Within 1.5 eV of the Fermi level it is lowest (0.22) at the lower end of that range."]}, "run_times": {"this_property": ["Our DFT code, r²SCAN single point with density of states, 2 runs (10 atoms, 256 k-points, 1,575-point k-mesh for the density of states): 31 to 55 s each on 16 vCPUs (AMD EPYC).", "Of these, the runs added for the analysis of the shells (methods run: r²SCAN) used 15 vCPU-minutes.", "Of these, the runs added for the analysis of the Fermi level (methods run: r²SCAN) used 8.3 vCPU-minutes.", "A calculation may also rest on runs that weren't added for it."]}}